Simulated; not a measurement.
{"formula": "Ca4O(PO4)2", "space_group": "P2_1", "property": "relaxed structure and formation energy", "method": {"name": "r²SCAN", "program": "dft", "known_error": "On oxides and halides in our tests, it missed measured formation enthalpies by 0.07 eV per atom and volumes by 1% on average. Its competing phases and elements may have used one too. Put on one zero, their energies agreed within 0.13 meV per atom in nine of ten, but about one magnetic run in fifty ended in another state."}, "notes": ["A learned potential took the relaxation's first steps, and DFT finished it. No distortion of lower symmetry was looked for, except any that an order of spins or orbitals brings, so the crystal may be unstable against one.", "The hull is built from a list of measured and predicted phases of these elements, in the same method. Most of those were relaxed by a learned potential and then loosely by DFT, which in a few left the potential's cell as it was.", "A label such as Ca1 counts that element's sites, in the structure's order.", "The formation energy is relative to fcc Ca, black P (measured enthalpies usually start from red P or else from white P, which lies higher) and O₂ molecules.", "Our list of phases has no other structure of this formula, so none was compared.", "The gap in r²SCAN is typically 20 to 30% too narrow, by our tests."], "values": {"formation_energy_eV_per_atom": -3.149, "energy_above_hull_meV_per_atom": 0, "cohesive_energy_eV_per_atom": 5.86, "band_gap_eV": 5.13, "gap_is_direct": true, "least_direct_gap_eV": 5.13, "density_g_per_cm3": 3.09, "volume_Å3_per_atom": 13.14, "magnetic_order": "none", "dimensions_of_bonding": 3, "is_polar": true, "nearest_neighbours_Å": {"P–O": 1.52, "Ca–O": 2.13}, "neighbours": {"Ca1, Ca2, Ca6, Ca7 and Ca8": "7 O at 2.16 to 2.73 Å [more O from 3.14 Å]", "Ca3": "7 O (1 at 2.13 and 6 at 2.39 to 2.76 Å) [2 more O at 3.26 Å]", "Ca4 and Ca5": "7 O at 2.19 to 2.84 Å [more O from 3.10 Å]", "P1, P2, P3 and P4": "4 O at 1.52 to 1.56 Å", "O1, O2, O4, O5, O6, O7, O11, O12, O13, O15, O16, O17 and O18": "1 P at 1.53 to 1.56 Å and 3 Ca at 2.31 to 2.73 Å", "O3": "1 P at 1.54 Å and 3 Ca (1 at 2.39, 1 at 2.41 and 1 at 2.84 Å)", "O8": "4 Ca at 2.13 to 2.22 Å", "O9": "1 P at 1.55 Å and 4 Ca at 2.50 to 2.76 Å", "O10": "4 Ca at 2.19 to 2.28 Å", "O14": "1 P at 1.52 Å and 2 Ca at 2.42 Å"}, "shortest_distances_of_other_pairs_Å": {"Ca–P": 2.93, "Ca–Ca": 3.33}, "lowest_mixture_of_other_formulas": [{"formula": "Ca3(PO4)2", "space_group": "R3", "share_of_atoms": 0.867, "formation_energy_eV_per_atom": -3.138, "structure_is_from": "the Materials Project"}, {"formula": "CaO", "space_group": "Fm-3m", "share_of_atoms": 0.133, "formation_energy_eV_per_atom": -3.219, "structure_is_from": "the Materials Project"}], "energy_above_that_mixture_meV_per_atom": 0}, "measured": ["Measured at an unlisted temperature: a = 7.023 Å, b = 11.986 Å, c = 9.473 Å and β = 90.90° (Dickens et al., Acta Crystallographica B, 1973; COD 9011144). The relaxed volume is 1.1% smaller. In the measured cell, the relaxed fractional coordinates put every atom within 0.12 Å of its measured place.", "Measured: density 3.05 g/cm³ (monoclinic).", "Measured: density 3.06 g/cm³ (monoclinic).", "Measured: formation enthalpy -4760 kJ/mol.", "Measured: volume 13.29 Å³/atom (diffraction)."], "structure": {"cell": {"a": 6.999, "b": 11.944, "c": 9.432, "beta": 90.85}, "sites": [["Ca", "2a", 0.0133, 0, 0.3628], ["Ca", "2a", 0.0324, 0.7748, 0.8935], ["Ca", "2a", 0.2301, 0.2348, 0.4683], ["Ca", "2a", 0.248, 0.5098, 0.0127], ["Ca", "2a", 0.2583, 0.0395, 0.7436], ["Ca", "2a", 0.2708, 0.7312, 0.2526], ["Ca", "2a", 0.4675, 0.2297, 0.1027], ["Ca", "2a", 0.4867, 0.9848, 0.4127], ["P", "2a", 0.2319, 0.3229, 0.7852], ["P", "2a", 0.239, 0.008, 0.0895], ["P", "2a", 0.2368, 0.4726, 0.3198], ["P", "2a", 0.2904, 0.7571, 0.6248], ["O", "2a", 0.0425, 0.2985, 0.7064], ["O", "2a", 0.0797, 0.5491, 0.2612], ["O", "2a", 0.0825, 0.958, 0.9929], ["O", "2a", 0.096, 0.6955, 0.6263], ["O", "2a", 0.1653, 0.1172, 0.1596], ["O", "2a", 0.2089, 0.4347, 0.4745], ["O", "2a", 0.2288, 0.2952, 0.9446], ["O", "2a", 0.2309, 0.0592, 0.5099], ["O", "2a", 0.2476, 0.3655, 0.227], ["O", "2a", 0.2645, 0.6932, 0.0156], ["O", "2a", 0.2705, 0.4509, 0.774], ["O", "2a", 0.2901, 0.9293, 0.2137], ["O", "2a", 0.2891, 0.8419, 0.75], ["O", "2a", 0.3276, 0.8143, 0.4835], ["O", "2a", 0.3851, 0.2528, 0.7113], ["O", "2a", 0.4137, 0.0373, -0.0014], ["O", "2a", 0.4218, 0.5406, 0.314], ["O", "2a", 0.4585, 0.6748, 0.6578]], "relaxed_in": "r²SCAN", "before_relaxation": {"source": "a measured one from the Crystallography Open Database", "space_group": "P2_1", "cell": {"a": 7.023, "b": 11.986, "c": 9.473, "beta": 90.9}, "sites": [["Ca", "2a", 0.0099, 0, 0.3669], ["Ca", "2a", 0.0311, 0.7744, 0.8944], ["Ca", "2a", 0.2346, 0.234, 0.4701], ["Ca", "2a", 0.2501, 0.5098, 0.012], ["Ca", "2a", 0.2591, 0.0368, 0.744], ["Ca", "2a", 0.2685, 0.73, 0.2523], ["Ca", "2a", 0.468, 0.23, 0.1027], ["Ca", "2a", 0.4854, 0.982, 0.4078], ["P", "2a", 0.2335, 0.3221, 0.786], ["P", "2a", 0.2359, 0.0073, 0.0896], ["P", "2a", 0.2376, 0.47, 0.3181], ["P", "2a", 0.2893, 0.7547, 0.624], ["O", "2a", 0.0459, 0.2963, 0.7064], ["O", "2a", 0.0766, 0.5437, 0.2636], ["O", "2a", 0.081, 0.959, 0.9915], ["O", "2a", 0.096, 0.6945, 0.6226], ["O", "2a", 0.1616, 0.1155, 0.1593], ["O", "2a", 0.2165, 0.4341, 0.4737], ["O", "2a", 0.2299, 0.295, 0.9444], ["O", "2a", 0.2341, 0.0582, 0.5095], ["O", "2a", 0.2444, 0.3618, 0.2282], ["O", "2a", 0.2642, 0.6929, 0.0163], ["O", "2a", 0.2681, 0.448, 0.7733], ["O", "2a", 0.2836, 0.9272, 0.2138], ["O", "2a", 0.2867, 0.839, 0.748], ["O", "2a", 0.3309, 0.8102, 0.4843], ["O", "2a", 0.3887, 0.2544, 0.714], ["O", "2a", 0.411, 0.0353, 0.0008], ["O", "2a", 0.4194, 0.5382, 0.3023], ["O", "2a", 0.4557, 0.6734, 0.6594]]}}, "notes_on_the_results": {"notes": ["Through its 7 O, each Ca shares faces with 0 to 2 Ca, edges with 4 to 6 Ca and 1 to 2 P, and corners with 2 to 6 Ca and 2 to 4 P. Through their 4 O, P1 and P2 each share edges with 3 Ca, and corners with 6 Ca. Through its 4 O, P3 shares edges with 4 Ca, and corners with 5 Ca. Through its 4 O, P4 shares edges with 2 Ca, and corners with 7 Ca.", "The relaxed crystal is itself among the listed phases, one from the Materials Project, and the Materials Project or the COD lists a sample in its space group.", "No moments survive from a start with parallel spins.", "The band gap is direct, at Γ. The valence bands are as high at the zone-boundary point k = (0, 0, 0.5), to within 0.01 eV. Here k is in the reciprocal axes of the conventional cell."]}, "run_times": {"relaxation_and_ground_state": ["The learned potential PET-MAD, first guess at the structure, which DFT may not use (60 atoms): 21 s on 4 vCPUs (Intel Xeon).", "r²SCAN single point, 2 runs (60 atoms): 37 s (12 k-points, spin-polarised) and 50 s (48 k-points) on 16 vCPUs (AMD EPYC).", "r²SCAN relaxation (60 atoms, 12 k-points, 5 steps): 35 s on 16 vCPUs (AMD EPYC).", "r²SCAN single point with band energies, 2 runs (60 atoms, 12 k-points): 32 s (bands at 10 k-points) and 78 s (bands at 57 k-points) on 16 vCPUs (AMD EPYC).", "Together these used 63 vCPU-minutes."]}}